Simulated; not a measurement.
{"formula": "NiCr3O6", "space_group": "R3", "property": "orbital make-up of the electronic states", "method": {"name": "r²SCAN+U (U = 2.4 eV on Ni and 1 eV on Cr), with Löwdin's projections of the states", "program": "our DFT code", "known_error": "In our tests on eleven compounds of Cr to Ni, VASP's U, which acts on other orbitals than our DFT code's, gave the d states 1 to 9 points more of the valence edge, in one made the lowest empty state another band's, and moved the d states' centre up by up to 0.4 eV and the anion's p down by up to 0.6 in the five where those were compared, while another choice of orbitals often changes a share by 10 to 60% of itself."}, "notes": ["Our DFT code projects the states on free atoms' orbitals, made orthogonal by Löwdin's method, and our own script averages over energy, so counts and shares are approximate.", "A shell's centre is the mean energy of the middle 80% of its filled states, over all its element's atoms, and its marks are the means around their 10% and 90% points. Its count includes its share of the bonds, so a formally empty shell has one too.", "What a shell has below the lowest energy that is counted, as in the 2s bands of N, O and F, is left out, so its count can be short.", "Energies are from the valence-band top, and states are counted down to −12 eV. A shell may have gaps between its marks, so its centre is a mean and needn't be a level. Weight in a distant band can pull a mark far out, and the centre too.", "The U lowers the filled states of the shell that it acts on and raises the empty ones, so these figures depend on its size.", "The shares of the highest filled and the lowest empty state are means over any states that are degenerate with them. Those within 0.3 eV can differ, since a flatter band nearby can outweigh that state.", "The rest of the states lies in shells that aren't named, such as most elements' outer s, or in no orbital, as between the atoms. Most metals' empty p shells aren't projected on, so their neighbours' counts and shares take in part of that weight.", "The remaining notes are on the crystal's structure and ground state.", "In our tests on oxides, the gap in r²SCAN with a U missed measured ones by 0.5 eV on average, and was about as often too wide as too narrow.", "r²SCAN+U can choose the wrong magnetic order, or give one to a crystal that really has none."], "caution": "The crystal's structure or ground state is in some doubt; see the notes after the results.", "structure": {"cell": {"a": 4.963, "c": 13.532}, "sites": [["Ni", "3a", 0, 0, 0], ["Cr", "3a", 0, 0, 0.1998], ["Cr", "3a", 0, 0, 0.5057], ["Cr", "3a", 0, 0, 0.7035], ["O", "9b", 0.0028, 0.6844, 0.1069], ["O", "9b", 0.0428, 0.3634, 0.2695]], "relaxed_in": "r²SCAN+U (U = 2.4 eV on Ni and 1 eV on Cr)", "starting_structure": "a calculated one from the Open Quantum Materials Database"}, "values": {"filled_shells": {"Ni 3d": {"electrons_per_atom": 8.2, "centre_eV": -3.13, "lower_mark_eV": -5.8, "upper_mark_eV": -1.4}, "Cr 3d": {"electrons_per_atom": 4.0, "centre_eV": -2.65, "lower_mark_eV": -5.9, "upper_mark_eV": -0.3}, "O 2p": {"electrons_per_atom": 5.0, "centre_eV": -3.78, "lower_mark_eV": -6.1, "upper_mark_eV": -1.2}}, "shares_within_0.3_eV_of_the_valence_band_top_percent": {"Cr 3d": 52, "O 2p": 39, "Ni 3d": 4, "the rest": 5}, "shares_within_0.3_eV_of_the_conduction_band_bottom_percent": {"Cr 3d": 55, "O 2p": 37, "Ni 3d": 3, "the rest": 5}, "shares_of_the_highest_filled_state_percent": {"Cr 3d": 50, "O 2p": 41, "Ni 3d": 5, "the rest": 4}, "shares_of_the_lowest_empty_state_percent": {"Cr 3d": 60, "O 2p": 31, "the rest": 9}}, "ground_state": {"method": "r²SCAN+U", "program": "our DFT code", "energy_above_hull_meV_per_atom": 28, "magnetic_order": "antiferromagnetic"}, "notes_on_the_results": {"notes": ["The remaining notes are on the crystal's structure and ground state.", "The electrons with a U may settle in several states, and this is the lowest that a search found in this cell."]}, "run_times": {"this_property": ["Our DFT code, r²SCAN+U single point with density of states (20 atoms, 7×7×7 k-mesh, 13×13×13 k-mesh for the density of states, spin-polarised): 2.3 min on 16 vCPUs (AMD EPYC)."]}}